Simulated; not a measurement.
{"formula": "BiSc4TeSe2", "space_group": "P2/m", "property": "optical response and colour of a metal", "method": {"name": "r²SCAN", "program": "dft", "known_error": "In our tests on 21 metals, its reflectance near 633 nm missed the measured one by 4 percentage points in the median, but by 19 to 28 in copper, TiN and AuAl₂, and in an earlier test by 38 in VN."}, "notes": ["The spectrum is that of independent particles, without local fields or spin–orbit coupling. The free electrons' damping isn't calculated, but taken as 0.1 eV. The transitions between bands are smeared by 0.1 eV, and their lifetimes, which would smooth peaks and dips, are left out.", "A reflectance is a flat surface's at normal incidence, and the colour is that of its mirror reflection in daylight. They and ε are means over polarisations. The film is free-standing and has that mean ε, and the sunlight is AM1.5G. The sphere is far smaller than the wavelength, and a value for a range is a mean over photon energy.", "The lowest plasmon is taken as the first energy at which ε₁ rises through zero with an ε₂ under 2, or under 5 if that zero is sharp. The strongest peak of energy loss can lie far higher. Over 8 eV ε₁ often grazes zero, so the plasmon can be many eV wide, and another zero could have counted. Its energy hasn't been tested against measurement."], "structure": {"cell": {"a": 6.944, "b": 4.006, "c": 7.049, "beta": 109.16}, "sites": [["Bi", "1a", 0, 0, 0], ["Sc", "2m", 0.2356, 0, 0.7166], ["Sc", "2n", 0.2567, 0.5, 0.2796], ["Te", "1e", 0.5, 0.5, 0], ["Se", "1f", 0, 0.5, 0.5], ["Se", "1g", 0.5, 0, 0.5]], "relaxed_in": "r²SCAN", "starting_structure": "a calculated one from the Alexandria database"}, "values": {"unscreened_plasma_energy_of_free_electrons_eV": 3.28, "least_unscreened_plasma_energy_over_polarisations_eV": 2.46, "polarisation_of_plasmon_and_onset": "in the direction in which the crystal conducts best", "lowest_plasmon_eV": 17.06, "interband_onset_eV": null, "reflectance_percent": {"450 nm": 36, "550 nm": 33, "633 nm": 35, "650 nm": 36}, "permittivity_at_633_nm": {"ε1": 1.9, "ε2": 8.7}, "interband_ε2": {"0.5 eV": 38, "0.75 eV": 11, "1 eV": 10, "1.25 eV": 21, "1.5 eV": 14, "2 eV": 8.4, "3 eV": 9.2, "5 eV": 8.1}, "colour_CIELAB": {"L*": 65, "a*": 2, "b*": -2, "C*": 3}, "sunlight_absorbed_by_an_opaque_piece_percent": 54, "daylight_through_a_10_nm_film_percent": 46, "width_of_hyperbolic_range_eV": 0.34, "absorption_of_a_small_sphere_in_water_um2_per_um3": {"400 to 700 nm": 18, "700 to 1350 nm": 11}, "mean_interband_ε2_from_800_to_2500_nm": 16}, "ground_state": {"method": "r²SCAN", "program": "dft", "energy_above_hull_meV_per_atom": 56, "magnetic_order": "none"}, "notes_on_the_results": {"notes": ["The free electrons' plasma energy is 3.28 eV (3.6 along a, 3.6 along b and 2.5 perpendicular to the ab plane). The plasmon is given for light polarised in the direction in which the crystal conducts best. That polarisation's ε₁ first rises through zero at 1.72 eV, but with an ε₂ of 7.7 that is too damped to count as a plasmon. The lowest zero that is sharp, or has little loss, is the plasmon at 17.06 eV.", "Up to 8 eV, the mean ε₂ of the transitions between bands has local peaks of 21 at 1.3 eV and 8.9 at 4.8 eV. For light polarised in the direction in which the crystal conducts best, the ε₂ of the transitions between bands is already over 1 at 0.3 eV, the lowest energy that is looked at, so no onset is given. A clear window, in which it stays under 1 just above the plasmon, is looked for only where the plasmon lies under 5 eV.", "At 633 nm, by axis, ε is 0.27 + 13i nearly perpendicular to the ab plane, 2.3 + 6.6i at 5° from a and 3.1 + 6.6i along b. Depending on the polarisation, the reflectance runs from 29 to 46%, a contrast of 17 points.", "The absorption of a small sphere of it in water has no strong, clear peak between 0.5 and 5 eV, but rises to 48 μm² per μm³ by 5 eV. The sphere's plasmon needs ε₁ near −3.5 and a small ε₂.", "From 0.65 eV to 0.99 eV the crystal is hyperbolic: ε₁ is negative for one polarisation and positive for another, and in both larger in size than ε₂. The loss matters least at 0.73 eV, where ε is −32 + 18i along b and 13 + 6.9i perpendicular to the ab plane. Its lower end is set by the positive ε₁, and just beyond it ε is 7.6 + 7.8i perpendicular to the ab plane. Its upper end is set by the negative ε₁, and just beyond it ε is −10 + 10i along a."]}, "run_times": {"this_property": ["r²SCAN single point with independent-particle optics (8 atoms, 336 k-points, 168-point k-mesh for the optics, 128 bands, k·p interpolation between the k-points): 1.8 min on 4 vCPUs (AMD EPYC)."]}}